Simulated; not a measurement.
{"film": "amorphous In–Ga–Zn oxide (In:Ga:Zn = 2:1:3)", "defect": "an oxygen vacancy", "method": "Plane-wave PAW DFT in VASP 6.6.1, with the potentials In_d, Ga_d_GW, Zn, O and H, at 450 eV, in a periodic amorphous cell of about 72 metal atoms, made self-consistent at the one k-point (¼, ¼, ¼). Each run begins with a rough one in PBEsol, which in a charged cell gives a BRMIX warning, as it starts from neutral atoms. Every run is a single point at a structure that r²SCAN relaxed in our DFT code, in a cell that a learned potential had quenched. A defect's structure is a minimum from a search about one site. It needn't be the lowest there, nor its charge the stable one. The cell has one defect for about 100 O, and a uniform background cancels any charge. Its O are matched to the perfect film's by the least movement, which also names any vacant site, and a distance from the defect is from the nearest of that site and its H. r²SCAN and LAK are meta-GGAs, and HSE06 is a screened hybrid. A shift is a core electron's binding energy, as XPS sees it, less its element's mean in the perfect cell. An initial-state shift has no hole, and is that of the depth of r²SCAN's 1s level, for the metals too. A shift with the hole comes from the cost in total energy of taking an electron from one atom's O 1s, In 3d, Ga 2p or Zn 2p shell and out of the cell, while the valence electrons relax, without spin, and the atoms and the other core electrons are held. That cost less the 1s level's depth is set against its mean over eight O, or two atoms of that metal, drawn at random from the perfect cell, and the difference is added to the initial-state shift. A defect's cell is aligned with the perfect one on the levels of the half of the atoms that lie furthest from the defect. The atoms described are any hydroxyl's O, the nearest metal to any H on metal and, where electrons are trapped, the nearby metal or pair of metals whose spheres gain most s electrons in r²SCAN. Beside an H, those must also match the metals that hold the electrons in our DFT code. If that leaves no O or no metal, the most changed one is added, which is that within 4 Å whose 1s level the defect moves most, up or down. In, Ga and Zn count as bonded to O within 2.65, 2.35 and 2.5 Å, and to H within 2.45, 2.2 and 2.25, and H to O within 1.3.", "film's_making": "The film is modelled by 7 cubic, periodic and stoichiometric cells of 162 atoms, with no surface and no hydrogen of their own. A learned potential cooled each from a melt, at 10 K/ps from 1,900 to 700 K, at no pressure. 3 more of this film's cells were dropped for beginning to crystallise. r²SCAN relaxed the cells to zero pressure, though a cube keeps a shear stress of about 1 GPa, and aged them: it put a vacancy (neutral, and +2) or a proton at each O, or a hydride beside each metal atom, relaxed, undid that and relaxed again, and kept any form that was over 0.04 eV lower with no O–O or metal–metal bond. A wider search can still find lower ones. A sputtered or ALD film isn't made so, and its structure may differ.", "known_errors": "An initial-state shift can have the wrong sign beside a defect: in our first 450 or so defects, r²SCAN's hole added 0.4 to 1.0 eV at a hydroxyl, and took 0.3 to 1.0 eV from a metal with trapped electrons, 0.2 ± 0.1 from a hydride's metal and 0.1 ± 0.2 from an O beside a vacancy. Beside a charged defect that was alone, with no free carriers, the shifts would be roughly 0.2 eV higher for each positive charge and lower for each negative one, which can be 100% of them, and that isn't added. The few drawn atoms leave the zero of the shifts with a hole unsure by about 0.04 eV, or 8% of a shift of 0.5 eV. In five defects' cells, a cutoff of 600 eV or four k-points moved r²SCAN's shifts by at most 0.01 eV, or 2% of their mean size. Between gases, such shifts were within about 5% of those of PySCF with all electrons, though each metal had only two or three gases. No larger cell was tried, and no second code has repeated a film.", "lab_check": "Against hydroxyls' measured O 1s shifts in eight crystalline hydroxides and oxyhydroxides, r²SCAN's were 14% (0.16 eV) off on average, mostly too small, which passes our bar of 25%. LAK's and HSE06's were 12% off. In amorphous InGaZnO₄, ZnGa₂O₄ and ZnAl₂O₄, seven separations of O 1s from a metal's line, less the same in that metal's own oxide, were 92% (0.23 eV) off in r²SCAN, which misses that bar, though the sources themselves scatter by 0.1 to 0.3 eV. The shifts of metal–metal bonds in GaSe and InSe had the right sign and were 33% too small, but are too few for a test. No shift at a vacancy or a hydride was checked.", "series": "XPS shifts: oxygen vacancies in amorphous In–Ga–Zn oxide (In:Ga:Zn = 2:1:3)", "cell": {"name": "cell 4, site 117", "atoms_with_no_defect": "In24 Ga12 Zn36 O90", "side_Å": 12.63, "film's_density_g/cm³": 6.06}, "charge": "0", "metals_about_the_vacant_site_in_the_perfect_film": "In2Zn2", "atoms_within_4_Å_of_the_defect_or_described_below,_by_their_numbers_in_this_cell,_xyz_in_Å": "the vacant site: 0.00 0.00 0.00; Zn 65: 0.47 0.17 -1.35; In 17: -1.59 -0.11 0.74; Zn 39: 0.93 -1.34 0.99; In 20: 0.85 2.12 1.02; O 88: 1.69 1.66 -0.87; O 127: -0.83 1.37 2.11; O 129: 1.84 0.41 2.00; O 77: -0.43 -1.33 2.39; O 117: 0.86 -1.27 -2.62; O 134: -0.57 1.07 -2.79; O 100: 0.07 -3.06 0.07; O 128: -3.00 1.23 -0.38; O 73: -0.35 3.33 -0.20; In 4: -1.77 2.55 -1.64; Zn 49: 0.68 -3.00 -1.81; In 21: 0.37 0.22 3.63; O 125: -3.08 -1.35 1.76; Zn 46: -0.81 -0.71 -3.72; O 96: 2.20 -2.53 1.98; Zn 71: 3.53 1.67 -0.41", "atoms": [{"line": "O 1s of atom 73", "is": "the most changed O within 4 Å", "neighbours_(and_how_many_O_each_metal_has)": "Zn at 2.03 Å (4 O), In at 2.10 Å (5 O), Zn at 2.17 Å (5 O), In at 2.17 Å (6 O)", "from_the_defect_Å": 3.36, "in_the_perfect_film": "Zn at 2.05 Å (4 O), Zn at 2.06 Å (4 O), In at 2.14 Å (6 O), In at 2.16 Å (6 O)", "moved_from_there_Å": 0.14, "initial-state_shift_in_r²SCAN_eV": -0.24, "of_which_the_change_from_the_perfect_film_eV": -0.23, "shift_with_the_hole_eV": {"r²SCAN": -0.34, "LAK": -0.34, "HSE06": -0.36}}, {"line": "In 3d of atom 17", "is": "a metal with a share of the trapped electrons", "neighbours": "O at 2.16, 2.19, 2.25 and 2.35 Å; nearest metal Zn at 2.81 Å", "from_the_defect_Å": 1.76, "in_the_perfect_film": "O at 2.11, 2.12, 2.12, 2.15 and 2.25 Å; nearest metal Zn at 3.01 Å", "moved_from_there_Å": 0.44, "s_electrons_gained_in_r²SCAN": 0.11, "initial-state_shift_in_r²SCAN_eV": 0.66, "of_which_the_change_from_the_perfect_film_eV": 0.13, "shift_with_the_hole_eV": {"r²SCAN": -0.01, "LAK": 0.03, "HSE06": -0.01}}], "other_atoms_within_4_Å": {"columns": "the atom (and its neighbours), its distance from the defect in Å, its initial-state shift in r²SCAN, and the change in that from the perfect film, in eV", "rows": ["Zn 65 (3 O, was 4 O) 1.44 0.81 0.93", "Zn 39 (4 O) 1.91 0.79 0.59", "In 20 (5 O, was 6 O) 2.50 0.03 0.14", "O 88 (InZn3) 2.53 0.29 -0.21", "O 127 (In3Zn) 2.65 0.20 -0.03", "O 129 (In3Zn2, was In3Zn) 2.75 -0.07 0.09", "O 77 (In3Zn) 2.77 -0.31 -0.12", "O 117 (Zn4) 3.03 0.10 0.06", "O 134 (In2Zn2) 3.04 -0.23 -0.01", "O 100 (Zn4) 3.06 0.05 -0.01", "O 128 (In3Zn) 3.27 0.54 -0.19", "In 4 (6 O) 3.51 -0.38 -0.20", "Zn 49 (4 O) 3.57 -0.04 0.04", "In 21 (6 O) 3.65 -0.10 0.08", "O 125 (In2Zn2) 3.79 0.63 -0.13", "Zn 46 (4 O) 3.87 0.60 0.10", "O 96 (InZn4) 3.89 0.69 -0.08", "Zn 71 (4 O) 3.93 0.03 -0.14"]}, "initial-state_shifts_in_r²SCAN_of_the_cell's_89_O": {"mean_change_from_the_perfect_film_of_the_11_within_4_Å_eV": -0.08, "greatest_eV": {"here": 0.76, "at_the_same_sites_in_the_perfect_film": 0.77}, "number_over_+0.8_eV": {"here": 0, "at_the_same_sites_in_the_perfect_film": 0}}, "mean_seconds_for_one_hole_on_16_vCPUs,_with_the_last_two_starting_from_r²SCAN's_orbitals": {"the start in PBEsol": 256, "r²SCAN": 410, "LAK": 554, "HSE06": 2915}, "run_times": ["r²SCAN ground state, with core levels and field gradients, in VASP, 2 runs (161 to 162 atoms): 409 to 672 s each on 16 vCPUs (AMD EPYC, Intel Xeon).", "single points with a core hole in r²SCAN, then LAK, then HSE06, in VASP, 2 runs (161 atoms): 3,710 to 4,563 s each on 16 vCPUs (AMD EPYC).", "LAK ground state, with core levels and field gradients, in VASP (161 atoms): 881 s on 16 vCPUs (Intel Xeon).", "HSE06 ground state, with core levels and field gradients, in VASP (161 atoms): 3,006 s on 16 vCPUs (AMD EPYC)."]}